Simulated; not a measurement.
{"formula": "CuFeIrO6", "space_group": "C2/c", "property": "magnetic ordering temperature, exchange couplings and magnons", "method": {"name": "r²SCAN linear response, with a classical Monte Carlo", "program": "The DFT code and UppASD 6.0.2", "known_error": "On insulators it came within a fifth of the measured ordering temperature for 10 of 16 in our first test, but within a quarter for only 3 of 11 in a second, where it gave 0.5 to 5 times the measured one."}, "notes": ["These values belong to the calculated collinear order, which may well not be the real one, and another order would have others.", "The spins are turned slightly, with all the electrons free to relax, and the energy is mapped on E = −Σ J e·e over pairs of unit vectors, so a positive J favours parallel spins.", "The response is on a k-mesh of 250 points, with 372 empty bands and a smearing of 0.1 eV.", "The response leaves out the U with which the crystal was relaxed.", "The Curie–Weiss temperature is much rougher than an ordering temperature, and can have the wrong sign where couplings compete.", "An element's sites are numbered as they come in the structure.", "The values leave out spin–orbit coupling.", "The remaining notes are on the crystal's structure and ground state.", "A non-collinear magnetic order, of which none was calculated, may be lower.", "The ground state's band edges weren't searched for again with spin–orbit coupling, so its gap with that may be too wide. The ground state's two gaps alone don't show whether spin–orbit coupling has inverted the bands.", "The magnetic orders were compared without spin–orbit coupling, which is strong on Ir, and can change which is lowest.", "r²SCAN+U can choose the wrong magnetic order, or give one to a crystal that really has none.", "Where Cu is beyond divalent, the gap and the moments can be false: r²SCAN with a U gave both to LaCuO₃, whose films are paramagnetic metals (Wang et al., arXiv:2504.07369, 2025).", "With a U, an order of the d orbitals can distort a crystal far more than it really does."], "caution": "Some of these results are doubtful; see the notes after them.", "structure": {"cell": {"a": 5.174, "b": 8.391, "c": 8.71, "beta": 92.83}, "sites": [["Cu", "4a", 0, 0, 0], ["Fe", "4e", 0, 0.3326, 0.25], ["Ir", "4e", 0, 0.6729, 0.25], ["O", "8f", 0.1269, 0.5, 0.1318], ["O", "8f", 0.1551, 0.1679, 0.6269], ["O", "8f", 0.1691, 0.176, 0.1347]], "relaxed_in": "r²SCAN+U (U = 3 eV on Cu and 2.5 eV on Fe)", "starting_structure": "a calculated one from the Alexandria database"}, "values": {"neel_temperature_K": null}, "ground_state": {"method": "r²SCAN+U", "program": "dft", "energy_above_hull_meV_per_atom": 131, "magnetic_order": "antiferromagnetic", "kind_of_order_is_decided_in_this_method": false}, "notes_on_the_results": {"notes": ["Since this calculation closes the gap, none of the figures below is given as a value.", "In this calculation it is a metal, although the ground state has a gap, so what follows are a metal's couplings and may be far from the insulator's. Its spins are Fe 3.34 μB, with what they induce around them. The moments on Cu (0.56 μB), Ir (0.80 μB), O2 (0.17 μB), O3 (0.22 μB) and O1 (0.15 μB) count as induced, and not as spins.", "The chief couplings in meV, each with the first atom's number of such neighbours and how their spins lie: Fe–Fe −1.85 (4 at 4.93 Å, opposed), +1.85 (2 at 5.14 Å, opposed), +5.01 (2 at 5.18 Å, parallel), +2.21 (2 at 5.18 Å, parallel), +4.24 (2 at 5.36 Å, opposed), +2.56 (2 at 7.47 Å, parallel), −3.44 (2 at 8.71 Å, opposed), +0.88 (2 at 8.71 Å, parallel). They are chosen by strength, number and nearness, and the strongest left out is Fe–Fe +4.25 (2 at 12.02 Å, parallel).", "All of one atom's couplings add up to: Fe +29.0 meV. In such a sum each counts as positive where it favours this order. The model fades them out between 7 and 14 Å, and each sum is of the faded ones, though the chief couplings are given whole. In the model, parallel spins lie 8.6 meV per spin above this order, with the structure held.", "Cooled in UppASD, the model ends in a spiral or canted state, 6.8 meV per spin below this order. That gain is 32.0% of the cooled state's energy. In that state the Fe–Fe pairs at 5.36 Å that are opposed in this order have a mean cosine of +0.64, and the Fe–Fe pairs at 8.39 Å that are parallel in this order have a mean cosine of −0.71.", "In a classical Monte Carlo (UppASD) the cooled state orders at 126 K, against 164 K in mean field. That state isn't the collinear order that was calculated. Couplings from small turns may not hold so far from the calculated order, so they suggest only that turning some spins would lower it. The Curie–Weiss temperature is +45 K.", "The remaining notes are on the crystal's structure and ground state.", "The crystal's relaxation began in space group P-31c with 18 atoms in the primitive cell, and didn't keep that symmetry.", "The magnetic order is undecided, since the runs disagree on how the lowest states rank.", "Against the structure on which the magnetic orders were first compared, the lowest one's relaxation strains the crystal by up to 2.6% and shifts atoms by up to 0.09 Å.", "The crystal has moments on Ir, which has no U, and in our tests on such compounds so narrow a gap in r²SCAN+U was typically a seventh of HSE06's."]}, "run_times": {"this_property": ["r²SCAN single point (36 atoms, 54 k-points, spin-polarised, light settings): 49 s on 16 vCPUs (AMD EPYC).", "r²SCAN single point with exchange couplings (36 atoms, 250 k-points, spin-polarised): 4.7 h on 32 vCPUs (AMD EPYC).", "UppASD, classical Heisenberg Monte Carlo temperature scan with the model's ground state (4 spins and 256 couplings per cell, supercells of some thousands of spins): 23 s on 16 vCPUs (Intel Xeon).", "Together these used 150 vCPU-hours."]}}